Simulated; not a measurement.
{"formula": "Co2PdTa4Se12", "space_group": "C2/m", "property": "Bader charges", "method": {"name": "r²SCAN+rVV10, with Bader's analysis of the density", "program": "our DFT code", "known_error": "In our tests on over 100 crystals, our DFT code's and VASP's mean charges of an element differed by 0.01 e in the median, and by about 0.3 e at most, in perchlorates, where our DFT code's match a calculation with all the electrons."}, "notes": ["Sites are numbered by element in the order of the structure's list, and are given only where an element's atoms differ by 0.05 e or more.", "A Bader charge is not an oxidation state: in a salt it's usually smaller, and in an alloy it also counts how the atoms share the space.", "Our own script averages the atoms' charges, and gives any maximum of the density on a bond between two like atoms of a non-metal or metalloid to those atoms.", "Electrons between the atoms, as in an electride, count as an atom's unless the density has a maximum there.", "The values leave out spin–orbit coupling."], "caution": "The crystal's structure or ground state is in some doubt; see the notes after the results.", "values": {"mean_charges_e": {"Co": 0.24, "Pd": 0.11, "Ta": 1.76, "Se": -0.63}, "charges_of_unlike_sites_e": {"Se1": -0.62, "Se2": -0.82, "Se3": -0.59, "Se4": -0.47, "Se5": -0.64, "Se6": -0.65}, "mean_basin_volumes_Å3": {"Co": 11.2, "Pd": 18.6, "Ta": 13.0, "Se": 26.1}}, "structure": {"cell": {"a": 13.116, "b": 3.411, "c": 19.249, "beta": 109.3}, "sites": [["Co", "4i", 0.2317, 0, 0.2838], ["Pd", "2a", 0, 0, 0], ["Ta", "4i", 0.2543, 0, 0.5942], ["Ta", "4i", 0.3744, 0, 0.8489], ["Se", "4i", 0.0324, 0, 0.8821], ["Se", "4i", 0.1312, 0, 0.4505], ["Se", "4i", 0.1928, 0, 0.0742], ["Se", "4i", 0.1834, 0, 0.7631], ["Se", "4i", 0.3813, 0, 0.3942], ["Se", "4i", 0.399, 0, 0.719]], "relaxed_in": "r²SCAN+rVV10", "starting_structure": "a calculated one from the Materials Project"}, "ground_state": {"method": "r²SCAN+rVV10", "program": "our DFT code", "energy_above_hull_meV_per_atom": 0, "magnetic_order": "none"}, "notes_on_the_results": {"notes": ["The remaining notes are on the crystal's structure and ground state.", "The ground state's bands, in r²SCAN+rVV10, touch or overlap only slightly, and that functional can close a real gap."]}, "run_times": {"this_property": ["Our DFT code, r²SCAN+rVV10 single point with Bader charges (19 atoms, 216 k-points): 44 s on 16 vCPUs (AMD EPYC)."]}}